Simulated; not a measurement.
{"formula": "Sc4MgRh5", "space_group": "P4/mmm", "property": "relaxed structure and formation energy", "method": {"name": "r²SCAN", "program": "dft", "known_error": "On alloys and other crystals with few anions or none in our tests, it missed measured formation enthalpies by 0.05 eV per atom and volumes by 1.5% on average. Its competing phases and elements may have used any of our builds. Put on one zero, their energies agreed within 0.13 meV per atom in nine of ten, but about one magnetic run in fifty ended in another state."}, "notes": ["A learned potential took the relaxation's first steps, and DFT finished it. No distortion of lower symmetry was looked for, except any that an order of spins or orbitals brings, so the crystal may be unstable against one.", "The hull is built from a list of measured and predicted phases of these elements, in the same method. Most of those were relaxed by a learned potential and then loosely by DFT, which in a few left the potential's cell as it was.", "In our tests the cohesive energies of 22 transition metals missed by 0.4 eV per atom on average, and a compound carries its elements' errors in proportion.", "The states at the Fermi level are averaged over about 0.1 eV.", "A label such as Sc1 counts that element's sites, in the structure's order.", "The formation energy is relative to hcp Sc (ferromagnetic in r²SCAN, unlike the real metal; the moments lower that metal by about 40 meV per Sc atom), hcp Mg and fcc Rh.", "Our list of phases has no other structure of this formula, so none was compared."], "values": {"formation_energy_eV_per_atom": -0.989, "energy_above_hull_meV_per_atom": 9, "cohesive_energy_eV_per_atom": 5.49, "band_gap_eV": 0.0, "states_at_fermi_level_per_eV_per_atom": 0.26, "unenhanced_sommerfeld_coefficient_mJ_per_K2_per_mol_of_atoms": 0.62, "density_g_per_cm3": 7.38, "volume_Å3_per_atom": 16.16, "magnetic_order": "none", "dimensions_of_bonding": 3, "is_polar": false, "nearest_neighbours_Å": {"Sc–Rh": 2.72, "Mg–Rh": 2.74}, "neighbours": {"Sc1": "8 Rh (4 at 2.72 and 4 at 2.80 Å), 1 Mg at 3.07 Å and 5 Sc (4 at 3.19 and 1 at 3.24 Å)", "Sc2": "8 Rh (4 at 2.75 and 4 at 2.78 Å) and 6 Sc (4 at 3.19 and 2 at 3.24 Å)", "Mg": "8 Rh at 2.74 Å, 2 Sc at 3.07 Å and 4 Mg at 3.19 Å", "Rh1": "8 Sc at 2.78 Å and 6 Rh (4 at 3.19 and 2 at 3.20 Å)", "Rh2": "4 Sc at 2.72 Å, 4 Mg at 2.74 Å and 6 Rh (1 at 3.11, 1 at 3.17 and 4 at 3.19 Å)", "Rh3": "8 Sc (4 at 2.75 and 4 at 2.80 Å) and 6 Rh (1 at 3.17, 4 at 3.19 and 1 at 3.20 Å)"}, "lowest_mixture_of_other_formulas": [{"formula": "Sc5MgRh6", "space_group": "Immm", "share_of_atoms": 0.8, "formation_energy_eV_per_atom": -1.013, "structure_is_from": "Alexandria"}, {"formula": "Sc2MgRh3", "space_group": "P-3m1", "share_of_atoms": 0.2, "formation_energy_eV_per_atom": -0.94, "structure_is_by_analogy": true}], "energy_above_that_mixture_meV_per_atom": 9}, "structure": {"cell": {"a": 3.192, "c": 15.858}, "sites": [["Sc", "2g", 0, 0, 0.1933], ["Sc", "2g", 0, 0, 0.3978], ["Mg", "1a", 0, 0, 0], ["Rh", "1d", 0.5, 0.5, 0.5], ["Rh", "2h", 0.5, 0.5, 0.0981], ["Rh", "2h", 0.5, 0.5, 0.2982]], "relaxed_in": "r²SCAN", "before_relaxation": {"source": "a calculated one from the Open Quantum Materials Database", "space_group": "P4/mmm", "cell": {"a": 3.204, "c": 15.906}, "sites": [["Sc", "2g", 0, 0, 0.1934], ["Sc", "2g", 0, 0, 0.3979], ["Mg", "1a", 0, 0, 0], ["Rh", "1d", 0.5, 0.5, 0.5], ["Rh", "2h", 0.5, 0.5, 0.0983], ["Rh", "2h", 0.5, 0.5, 0.2984]]}}, "notes_on_the_results": {"notes": ["The relaxed crystal is itself among the listed phases, one from OQMD.", "No lower state came from starting with parallel spins."]}, "run_times": {"relaxation_and_ground_state": ["The learned potential PET-MAD, first guess at the structure, which DFT may not use (10 atoms): 16 s on 4 vCPUs (Intel Xeon).", "r²SCAN single point, 5 runs (10 atoms): from 9 s (256 k-points, light settings) to 19 s (256 k-points, spin-polarised, light settings) on 4 vCPUs (AMD EPYC), summing to 73 s.", "r²SCAN relaxation (10 atoms, 256 k-points, 5 steps): 10 s on 16 vCPUs (AMD EPYC).", "r²SCAN single point with band energies (10 atoms, 288 k-points, bands at 162 k-points): 10 s on 16 vCPUs (AMD EPYC).", "Together these used 11 vCPU-minutes."]}}